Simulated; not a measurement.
{"formula": "MoTe2", "space_group": "P6_3/mmc", "property": "point defect", "of": {"defect": "Te vacancy"}, "method": {"name": "HSE06 supercell at one k-point, with the atoms relaxed from where r²SCAN+rVV10 left them after a search in PBEsol, and corrected for its size, with r²SCAN+rVV10's changes of energy in a larger supercell of 114 atoms", "program": "VASP 6.6.1, with our DFT code for the band gap and the permittivities, and pydefect 0.10.1 for the correction", "known_error": "Seven anion vacancies' levels were 0.5 eV from measured ones on average; those tests had no larger supercell and no relaxation in the hybrid."}, "notes": ["Charges from +2 to −2 were calculated, in a supercell of 54 atoms whose images lie 10.6 Å apart. There, at one mean-value k-point, away from Γ, VASP relaxed twelve defect structures with PBEsol, and then, with r²SCAN+rVV10, the best at each charge that the defect held. A relaxation stops, often at its first step in the second functional, once it is predicted to gain under 4 meV more in the first or 8 meV in the second, and that gain is counted. One that runs out of steps may have up to 50 meV left. The size correction (after Kumagai and Oba) uses a static permittivity of 9 to 20 by axis.", "The remaining notes are on the crystal's structure and ground state.", "Without spin–orbit coupling, a narrow gap in r²SCAN+rVV10 of a compound of Sb, Te, Hg or Tl can be too wide as well as too narrow."], "structure": {"cell": {"a": 3.542, "c": 14.18}, "sites": [["Mo", "2c", "1/3", "2/3", 0.25], ["Te", "4f", "1/3", "2/3", 0.6234]], "relaxed_in": "r²SCAN+rVV10", "starting_structure": "a measured one from the Crystallography Open Database"}, "values": {"host_band_gap_eV": 1.21, "stable_charges": [0, -1], "transition_levels": [{"charges": "0/-1", "above_valence_band_eV": 0.63, "below_conduction_band_eV": 0.57}], "capture_of_a_carrier": {"charge_before": -1, "captures": "hole", "zero_phonon_line_eV": 0.63, "relaxation_energy_eV": 0.1, "mean_phonon_energy_meV": 18, "huang_rhys_factor": 5.5, "classical_barrier_to_nonradiative_capture_eV": 0.75, "emission_peak_if_radiative_eV": 0.54, "emission_width_at_300_K_eV": 0.17}}, "ground_state": {"method": "r²SCAN+rVV10", "program": "our DFT code", "energy_above_hull_meV_per_atom": 0, "magnetic_order": "none"}, "notes_on_the_results": {"notes": ["VASP then relaxed the perfect cell and three of the defect's structures in HSE06, on the same lattice but without dispersion forces. The perfect cell's atoms moved by up to 0.02 Å, which gained 0.18 eV, and the defect's structures were given the same moves beforehand. The valence-band top is the perfect cell's highest level, moved by r²SCAN's step from its k-point to the true top. The gap of 1.21 eV is HSE06's by our DFT code on r²SCAN's structure, plus the 0.02 eV by which relaxing widened it at the cell's k-point. These values leave out spin–orbit coupling, which narrows the ground state's gap by 0.02 eV.", "With r²SCAN+rVV10, VASP also relaxed the states that are stable or nearly so in a larger supercell, of 114 atoms whose images lie 15.4 Å apart, and corrected them likewise. That changed their energies by −0.14 eV at 0 and −0.13 eV at −1. HSE06 wasn't run in that cell, and its energies at those charges are given the same changes.", "As the Fermi level rises through the gap, the defect's charge goes from 0 to −1. (0/−1) lies 0.63 eV above the valence-band top and 0.57 eV below the conduction-band bottom. No positive state was found to be stable in the gap.", "Counting from the valence-band top, the study from r²SCAN+rVV10's energies, in HSE06's gap of 1.19 eV on r²SCAN's structure, has (0/−1) at 0.85 eV.", "At a charge of 0, its 3 nearest Mo (at first 2.70 Å away) move about 0.05 Å inwards. At a charge of −1, with one unpaired electron and 76% of the atoms' spin on three Mo, its 3 nearest Mo (at first 2.70 Å away) move by under 0.05 Å on average.", "The defect's own relaxation in HSE06 gained 0.00 eV at 0, 0.03 eV at −1 and 0.01 eV at −2.", "At a charge of −1 the defect can capture a hole from the valence-band top, which frees 0.63 eV. The atoms then move, by 2.0 amu^½ Å in mass-weighted distance, and give 0.10 eV to phonons, so the emission peaks at 0.54 eV. By the forces that set off that motion, the phonons' mean energy is 18 meV, and so the Huang–Rhys factor is 5.5. That makes the band 0.10 eV wide at half its height in the cold, and 0.17 eV at 300 K. The two states' parabolas cross 0.75 eV up, which is the classical barrier to capture without light. Any error in HSE06's gap passes into these energies. Stiff modes rule the phonons' mean energy, so the Huang–Rhys factor is a lower bound. In our one test, HSE06 put the emission of C in GaN 0.6 eV too low."]}, "run_times": {"this_property": ["Our DFT code, r²SCAN single point, 2 runs (6 atoms): 9 s (363 k-points) and 11 s (98 k-points) on 4 vCPUs.", "Our DFT code, r²SCAN single point with band energies, 3 runs (6 atoms): from 5 s (243 k-points, bands at 14 k-points) to 10 s (243 k-points, bands at 91 k-points) on 4 vCPUs, summing to 21 s.", "Our DFT code, HSE06 single point with band energies (6 atoms, 128 k-points, bands at 3 k-points): 39 s on 16 vCPUs (AMD EPYC).", "Our DFT code, HSE06 single point (6 atoms, 128 k-points): 21 s on 16 vCPUs (AMD EPYC).", "Our DFT code, r²SCAN DFPT Γ-point phonons, permittivity and Born charges with their ground state (6 atoms, 243 k-points, 243-point k-mesh for the density and further k-points of its own for the field's response): 24 s on 16 vCPUs (AMD EPYC).", "pydefect, finite-size charge corrections, 15 runs: 2 to 3 s each on 4 vCPUs, summing to 33 s.", "Its runs, timed or not, include those on the perfect crystal, and the semilocal search for the defect's structures."]}}